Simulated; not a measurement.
{"formula": "YFePt6", "space_group": "P4/mmm", "property": "magnetocrystalline anisotropy and orbital moments", "method": {"name": "r²SCAN with spin–orbit coupling, in the projected form, by second variation, summed by tetrahedra", "program": "dft", "known_error": "On 20 ferromagnetic metals in our tests, given their measured structures and orders, it had the measured easy direction for 16 and the anisotropy constant within a factor of two for 10, but another order can reverse its sign. r²SCAN has no unique form for spins that can tilt. On 60 random magnets with small cells, in the DFT code but with smearing, older PAW data and coarser k-meshes, the spin–orbit part in its multicollinear form, which we trust less, differed from the projected form's by a median of 21%, and had the other sign for 6. In the projected form, second variation came within 10% of self-consistent runs for 56 of the 58 of those that had both."}, "notes": ["With so heavy an element, second variation can be a third off a self-consistent result.", "The anisotropy is for 0 K, and includes the dipolar energy. We haven't tested the orbital moments against measurements.", "An element's sites are numbered as they come in the structure.", "The remaining notes are on the crystal's structure and ground state.", "r²SCAN puts the magnetic metals Cr, Fe and Co too low in energy beside many of their compounds, so one that has been made can seem unstable, most of all where that element is among its competing phases.", "r²SCAN can give a metal moments that are too large, or that the real one lacks, and can choose the wrong order."], "structure": {"cell": {"a": 4.007, "c": 7.956}, "sites": [["Y", "1a", 0, 0, 0], ["Fe", "1b", 0, 0, 0.5], ["Pt", "1c", 0.5, 0.5, 0], ["Pt", "1d", 0.5, 0.5, 0.5], ["Pt", "4i", 0, 0.5, 0.2678]], "relaxed_in": "r²SCAN", "starting_structure": "a calculated one from the Alexandria database"}, "values": {"anisotropy_constant_MJ_per_m3": -5.44, "anisotropy_energy_meV_per_magnetic_atom": -4.3, "easy_plane_at_right_angles_to": "c", "direction_is_clear_of_the_k_point_error": true, "field_that_turns_it_out_of_the_plane_T": 29, "spin_magnetisation_T": 0.47, "orbital_moments_μB": {"spins along c": {"Fe": 0.071, "Pt1": 0.022, "Pt2": 0.074, "Pt3": 0.064}, "spins along a": {"Fe": 0.057, "Pt1": 0.032, "Pt2": 0.059, "Pt3": 0.067}}}, "ground_state": {"method": "r²SCAN", "program": "dft", "energy_above_hull_meV_per_atom": 20, "magnetic_order": "ferromagnetic"}, "notes_on_the_results": {"notes": ["Spin–orbit coupling is added to the collinear state by second variation. In r²SCAN the spin moments within atomic spheres are Fe 3.65, Pt1 0.13, Pt2 0.35, Pt3 0.29 μB. The magnetic atoms are taken to be those of Fe.", "The spins lie in the plane at right angles to c. Along c they cost 4.34 meV per magnetic atom more, so K = −5.44 MJ/m³, to within about 0.37 from the k-points and how they are summed.", "In meV per magnetic atom, the energy along a less that along c is made of −3.69 from spin–orbit coupling in second variation with smearing, −0.60 from removing the smearing and −0.05 from the dipolar fields between the atoms (without a sample's shape). Half the change in each element's spin–orbit energy is Y −0.04, Fe +0.24, Pt −3.36. That splits what two elements cause together equally between them, and would add up to the first part if second order were exact.", "Orbital moments are means over a site's atoms, projected on orthogonalised (Löwdin) atomic orbitals, in second variation, and positive where parallel to the atom's spin.", "As a magnet it has no easy axis, and so no magnetic hardness.", "The dipolar part is summed over the spin density of the run without spin–orbit coupling. It leaves out each atom's field on itself, taking an atom to be all the points that lie nearest to it.", "In its projected form, r²SCAN sees the spin density only along the direction that is being tested, so a tilt of the spins away from that direction has no exchange field.", "The finest k-mesh has 10,935 points. The directions' energies are summed on it by tetrahedra, which have no smearing but converge more slowly with the k-mesh. The density, the spin and orbital moments and the elements' shares have a Gaussian smearing of 0.1 eV. The PAW data and the cutoff, of 627 eV, are the defaults of the DFT code."]}, "run_times": {"this_property": ["r²SCAN single point (8 atoms, 405 k-points, spin-polarised): 22 s on 4 vCPUs (Intel Xeon).", "NumPy and SciPy, dipolar sum over the spin density: 5 s on 4 vCPUs (Intel Xeon).", "r²SCAN single point with force-theorem magnetic anisotropy, continued from the converged state, 2 runs (8 atoms, 405 k-points, spin-polarised): 4.1 min (3,240-point k-mesh for the non-self-consistent bands) and 8.7 min (10,935-point k-mesh for the non-self-consistent bands) on 4 vCPUs (Intel Xeon).", "Together these used 53 vCPU-minutes."]}}